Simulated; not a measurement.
{"formula": "Pd4PtBi", "space_group": "C2/m", "property": "Bader charges", "method": {"name": "r²SCAN, with Bader's analysis of the density", "program": "our DFT code", "known_error": "In our tests on over 100 crystals, our DFT code's and VASP's mean charges of an element differed by 0.01 e in the median, and by about 0.3 e at most, in perchlorates, where our DFT code's match a calculation with all the electrons."}, "notes": ["A Bader charge is not an oxidation state: in a salt it's usually smaller, and in an alloy it also counts how the atoms share the space.", "Our own script averages the atoms' charges, and gives any maximum of the density on a bond between two like atoms of a non-metal or metalloid to those atoms.", "Electrons between the atoms, as in an electride, count as an atom's unless the density has a maximum there.", "The values leave out spin–orbit coupling."], "values": {"mean_charges_e": {"Pd": -0.1, "Pt": -0.39, "Bi": 0.79}, "mean_basin_volumes_Å3": {"Pd": 15.7, "Pt": 18.2, "Bi": 17.7}}, "structure": {"cell": {"a": 4.948, "b": 8.597, "c": 4.896, "beta": 108.59}, "sites": [["Pd", "4g", 0, 0.3288, 0], ["Pd", "4h", 0, 0.1647, 0.5], ["Pt", "2a", 0, 0, 0], ["Bi", "2d", 0, 0.5, 0.5]], "relaxed_in": "r²SCAN", "starting_structure": "a calculated one from the Alexandria database"}, "ground_state": {"method": "r²SCAN", "program": "our DFT code", "energy_above_hull_meV_per_atom": 13, "magnetic_order": "none"}, "run_times": {"this_property": ["Our DFT code, r²SCAN single point with Bader charges (6 atoms, 10×10×10 k-mesh): 24 s on 4 vCPUs (AMD EPYC)."]}}